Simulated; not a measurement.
{"formula": "Ni2Mo3O8", "space_group": "P6_3mc", "property": "the paramagnet's gap, local moments and mass enhancement, from its d electrons' repulsion", "method": {"name": "DFT+DMFT, starting from the crystal as relaxed in r²SCAN+U (U = 2.4 eV on Ni and 2.7 eV on Mo)", "program": "w2dynamics 1.1.5; Quantum ESPRESSO 7.5; TRIQS 4.0.2", "settings": {"double_counting": "following", "bands": "pbesol", "kelvin": 600, "anion_u": true}, "run_in": "PBEsol+DMFT at 600 K", "in_general": "Dynamical mean-field theory solves open d shells' density–density repulsion by quantum Monte Carlo, without magnetic order, spin–orbit coupling or correlations between atoms. It starts from DFT, with a fixed U lowering anions' p levels. U is from linear response (±0.5 eV), and J 70% of the atom's. Gaps are mostly within 1 eV of measurement (Fe₂O₃'s is nearly doubled), γ within about threefold. Some Mott insulators stay metallic. This calculation starts from PBEsol's bands. In our tests its gaps on r²SCAN's and PBEsol's bands differed by up to about 0.8 eV, either way. On r²SCAN's its γ was lower in 9 of 10 metals, typically by 15%, and so further below measurement in 8. On r²SCAN's bands over a third of the high-spin oxides of Mn, Fe and Co didn't settle, and so got no values. On PBEsol's, the fluoride MnF₂'s gap is 2 to 4 eV too narrow. Quantum ESPRESSO gives the bands and U. TRIQS gives the orbitals and lattice sums, and w2dynamics the Monte Carlo, which TRIQS repeats. Our own scripts run the loop, fit the self-energy, and derive gaps, masses and γ."}, "structure": {"cell": {"a": 5.745, "c": 9.937}, "sites": [["Ni", "2b", "1/3", "2/3", 0], ["Ni", "2b", "1/3", "2/3", 0.438], ["Mo", "6c", 0.1455, 0.8545, 0.7007], ["O", "2a", 0, 0, 0.0584], ["O", "2b", "1/3", "2/3", 0.8027], ["O", "6c", 0.1691, 0.8309, 0.3165], ["O", "6c", 0.4886, 0.5114, 0.5843]], "relaxed_in": "r²SCAN+U (U = 2.4 eV on Ni and 2.7 eV on Mo)", "starting_structure": "a calculated one from the Materials Cloud three-dimensional crystals database, as copied in the data set Massive Atomic Diversity"}, "values": {"paramagnet's_state_by_DMFT_(insulator_semimetal_bad_metal_damped_metal_or_Fermi_liquid)": null, "paramagnet's_gap_by_DMFT_in_eV": null, "magnetic_ions'_share_of_the_states_at_the_poorer_edge_of_the_gap_by_DMFT_taken_as_0_if_there_is_no_gap_or_a_wide_band_sets_it_in_%": null, "mass_enhancement_by_DMFT": null, "electronic_heat_capacity_coefficient_γ_by_DMFT_per_formula_unit_in_mJ/(mol_K²)": null, "paramagnet's_largest_lasting_local_moment_along_one_axis_by_DMFT_in_μB": null, "largest_instantaneous_local_moment_along_one_axis_by_DMFT_in_μB": null}, "notes_on_the_results": {"notes": ["DFT+DMFT of the paramagnet at 600 K, by w2dynamics and TRIQS on Quantum ESPRESSO's PBEsol bands without spin. The p levels are lowered by a fixed U, from linear response in other compounds: 8 eV on O. The d shells have U from linear response and J at 70% of the free atom's: 8.9 and 0.93 eV for Ni1; 8.9 and 0.93 eV for Ni2; 3.7 and 0.53 eV for Mo. The response gave no sound U here, within the time allowed, for Ni1, Ni2 and Mo, so the one above is what it usually gives that element in such crystals. A first loop didn't settle, and this is a second with other random numbers.", "The loop did not settle: the Monte Carlo's chains stayed in different orbital configurations of Ni1. That happens close to a Mott transition or a change of spin state, and in a lightly doped Mott insulator. The state and numbers below are only those of its last iterations, and don't count as results.", "The paramagnet is an insulator, with a gap of 1.4 eV, where the bands have none. In their nearest 0.5 eV, the main bodies of states are 6% Ni1 d, 2% Ni2 d and 71% Mo d on the filled side and 1% Ni1 d, 0% Ni2 d and 75% Mo d on the empty one.", "Ni1's d shell holds 8.05 electrons with its share of the bonds (8.41 in the bands), and that number fluctuates by ±0.32. Electrons in each orbital, lowest level first (x lies along a, and z at right angles to a and b): e 1.99 × 2; t₂ (dz²) 1.93; t₂ 1.07 × 2. The chains stayed in several orbital configurations, so these are rough.", "Ni1's moment is 1.94 μB at any instant, as a root mean square along one axis, and 1.91 μB of that lasts rather than being screened. Its d states peak at about −8.1, −2.6 and +4.8 eV from the middle of the gap.", "Ni2's d shell holds 8.10 electrons with its share of the bonds (8.27 in the bands), and that number fluctuates by ±0.37. Electrons in each orbital, lowest level first (x lies along a, and z at right angles to a and b): t₂g (dz²) 1.99; t₂g 1.99 × 2; eg 1.06 × 2.", "Ni2's moment is 1.90 μB at any instant, as a root mean square along one axis, and 1.86 μB of that lasts rather than being screened. Its d states peak at about −2.4 and +4.3 eV from the middle of the gap.", "Mo's d shell holds 3.73 electrons with its share of the bonds (3.84 in the bands), and that number fluctuates by ±1.10. Electrons in each orbital, lowest level first: t₂g 1.17; t₂g 1.05; t₂g 0.58; eg 0.45; eg 0.49.", "Mo's moment is 1.56 μB at any instant, as a root mean square along one axis, and 0.00 μB of that lasts rather than being screened. Its d states peak at about −6.0, −0.9, +1.1, +2.5 and +4.5 eV from the middle of the gap. Peaks that lie over 1 eV away are rough, and may merge. A broad band may give none, though it holds many states. The gap is found from a self-energy that is continued from imaginary frequencies, so gaps that differ by under about 0.4 eV may differ only by noise."]}, "run_times": {"this_calculation": ["Quantum ESPRESSO, DFPT@PBEsol linear-response Hubbard U with its ground state, unfinished (26 atoms, 3 perturbed atoms, coarse k- and q-meshes): 3.4 h on 16 vCPUs (AMD EPYC)."]}}